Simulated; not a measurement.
{"formula": "SrCuSF", "space_group": "P4/nmm", "property": "lattice thermal conductivity", "of": {"temperature_K": 600}, "method": {"name": "the phonons' Boltzmann equation with three-phonon, four-phonon and isotope scattering, and wave-like tunnelling between branches, on forces from r²SCAN", "program": "The DFT code, phono3py 4.13 and FourPhonon 1.3, with our own scripts for the force constants", "known_error": "In our tests near 300 K, some in PBEsol, crystals that were too anharmonic for this method or had imaginary modes came out at 0.3 to 4 times the measured value."}, "notes": ["The crystal is taken as perfectly ordered, and any mixing of its elements on one kind of site, as in a solid solution, would usually lower the conductivity, and greatly if their masses differ widely.", "Wavevectors q are in the reciprocal axes of the conventional cell.", "The remaining notes are on the crystal's structure and ground state.", "r²SCAN puts Cu's and Ag's filled d levels too high, so such a compound's gap is typically 0.6 to 1.1 eV too narrow, and can close."], "caution": "Some of these results are doubtful; see the notes after them.", "values": {"conductivity_W_per_m_K": null}, "structure": {"origin_choice": 2, "cell": {"a": 3.935, "c": 8.664}, "sites": [["Sr", "2c", 0.25, 0.25, 0.3308], ["Cu", "2a", 0.75, 0.25, 0], ["S", "2c", 0.25, 0.25, 0.8396], ["F", "2b", 0.75, 0.25, 0.5]], "relaxed_in": "r²SCAN", "starting_structure": "a calculated one from the Materials Project"}, "ground_state": {"method": "r²SCAN", "program": "dft", "energy_above_hull_meV_per_atom": 0, "magnetic_order": "none"}, "notes_on_the_results": {"notes": ["The conductivity isn't settled, since in displacements as large as thermal motion's at 600 K the cubic forces are 33.7% of the harmonic ones, and we trust force constants of the lattice at rest only up to 30%. The fitted force constants give no imaginary phonon.", "Its phonons' widths are on average 31.2% of their frequencies, counting none as over 100%, where we trust this perturbation theory only up to 8%. Without four-phonon scattering, whose calculated rates are unsure once they are so high, the mean width would be 10.8%. The solution itself came to 0.84 W/(m K), as a mean over directions. That and the figures below may be far off, and count as no values. In our tests, crystals that were too anharmonic mostly came out at 0.4 to 0.9 times their measured conductivities, but CuI at 4 times. The force constants were fitted to the forces in 90 randomly displaced supercells, with Born charges found by perturbation theory with r²SCAN.", "By direction, the solution came to 0.99 W/(m K) in the plane of a and b, and 0.54 along c.", "The heat capacity is 2.42 MJ/(m³ K). In displacements as large as classical thermal motion's, the cubic forces are 34% of the harmonic ones. The strongest bonds set that figure, which says little of a loosely held atom. Over all the modes, most of which carry little heat, the phonons' widths are on average 31.2% of their frequencies, and would be 10.8% without four-phonon scattering. Four-phonon collisions make 34% of the scattering of those that carry the heat.", "Half of the heat is carried by phonons below 107 cm⁻¹, and nine tenths below 309, in a spectrum that reaches 400. Half is carried by free paths of over 1.4 nm, in modes that hold 4.0% of the heat capacity. Half is carried by phonons that are faster than 2.2 km/s, and half by those that live longer than 0.85 ps. These medians follow whichever modes still carry the heat, so more scattering can raise them.", "By frequency, in steps of 50 cm⁻¹ from zero, the shares of the heat are 39, 7, 23, 6, 5, 9 and 10%, with 2% above 350. By branch, counted from the lowest at each wavevector, the first 6 carry 13, 15, 14, 0, 0 and 0%, and the other 18 together 58%.", "These are the 8 modes with the largest shares of the heat on this mesh of 1,183 wavevectors, each with its number of equivalent wavevectors, its frequency, speed and lifetime, and their joint share: branch 3 at q = (0, 0, 1/7), ×2, 25 cm⁻¹, 4.5 km/s, 17 ps, 4.9%; branch 2 at q = (1/13, 0, 1/7), ×8, 22 cm⁻¹, 2.5 km/s, 11 ps, 3.7%; branch 3 at q = (1/13, 0, 0), ×4, 34 cm⁻¹, 4.9 km/s, 3.9 ps, 3.4%; branch 3 at q = (1/13, 0, 1/7), ×8, 43 cm⁻¹, 4.6 km/s, 2.2 ps, 2.7%; branch 2 at q = (1/13, 0, 0), ×4, 19 cm⁻¹, 2.9 km/s, 6.9 ps, 2.1%; branch 1 at q = (1/13, 0, 1/7), ×8, 21 cm⁻¹, 2.4 km/s, 5.6 ps, 1.9%; branch 1 at q = (1/13, 1/13, 1/7), ×8, 26 cm⁻¹, 2.5 km/s, 5.9 ps, 1.9%; branch 1 at q = (1/13, 0, 0), ×4, 15 cm⁻¹, 2.2 km/s, 7.2 ps, 1.2%. The modes nearest Γ also stand for the longer waves that the mesh misses, so their shares, and those of the lowest frequencies, depend on the mesh. The four-phonon rates are sampled at random, so the lifetime and share of a mode that is scattered mostly that way can be far off.", "It would be 62% higher without four-phonon scattering, the same with one isotope of each element, and 1% lower by relaxation times, which treat every collision as resisting the flow. Tunnelling between modes gives 32% of it, or 0.27 W/(m K), which is left out of the shares of the heat above. Our own correction for the longest sound waves, which phono3py's mesh samples poorly, gives 7% of the conductivity. In grains of 100 nm, whose walls scatter every phonon, it is 0.79 W/(m K), or 94% as much. Of the heat in those grains, tunnelling aside, half is carried below 112 cm⁻¹ and nine tenths below 313, and the lowest three branches carry 37%. With the bulk crystal's tunnelling, the conductivity within such a grain is 0.95 W/(m K) along a, 0.95 along b and 0.47 along c. Tunnelling isn't calculated again for the mean values without four-phonon scattering, with one isotope of each element and in grains, but is held at 0.27 W/(m K).", "By the fitted force constants, the lowest optical mode at Γ is 69 cm⁻¹, moving the atoms mostly perpendicular to c, with 63% of its kinetic energy on Cu and 30% on Sr; and the lowest mode of the waves that double the cell, at Z, is 47 cm⁻¹, moving the atoms mostly perpendicular to c, with 84% of its kinetic energy on Cu and 12% on S.", "At 600 K its phonons are strongly damped. Heat then also shifts their frequencies, which is left out, and can change the value by a third or more.", "A separate calculation of its harmonic spectrum, by frozen waves, found no imaginary mode at its own wavevectors."]}, "run_times": {"this_property": ["Drawing of randomly displaced supercells: 1 s on 4 vCPUs (AMD EPYC).", "r²SCAN single point, 94 runs: from 12 s (24 atoms, 8 k-points) to 34 s (40 atoms, 10 k-points) on 4 vCPUs (AMD EPYC), summing to 35 min.", "r²SCAN DFPT permittivity and Born charges with their ground state (8 atoms, 100 k-points, further k-points of its own for the field's response): 38 s on 4 vCPUs (AMD EPYC).", "phono3py and FourPhonon, phonon Boltzmann transport with three-phonon scattering and randomly sampled four-phonon processes, after a fit of force constants to given forces (8 atoms, 1,183 three-phonon q-points): 3.6 min on 16 vCPUs (AMD EPYC).", "Together these used 3.4 vCPU-hours."]}}